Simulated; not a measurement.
{"step": "Ni(Me-amd)2* → Ni(Me-amd)* + Me-amd*", "abbreviations": {"Me-amd": "N,N'-dimethylacetamidinate, C4H9N2"}, "face": "NiSi(111)", "about": "Part of a network of reactions for the thermal atomic layer deposition of NiSi on itself. The slab was cut from the crystal at rev-vdW-DF2's lattice (a = 5.156, b = 3.364, c = 5.600 Å), and is 8.2 Å thick, with its lowest 57% of atoms held and Ni and Si outermost. In rev-vdW-DF2 it had the lowest surface energy, by only 1 to 3%, of 39 endings of 9 low-index faces that aren't polar, each in its smallest cell, at chemical potentials midway between those of the film's equilibria with its two neighbouring solids. In rev-vdW-DF2's tests of this slab with Cl, CO and an adatom, a finer k-mesh than the energies' moved an energy of adsorption by up to 0.01 eV (0.8%), a wider cell (where the site was the same) by 0.009 eV (0.7%), and more held layers by 0.03 eV (2.3%), where the percentages are of those energies' mean size.", "method": "Plane-wave PAW DFT in our DFT code. rev-vdW-DF2 made the structures and vibrations, from starts that learned potentials proposed, and r²SCAN+rVV10, optB88-vdW and RPBE are single points on those structures. optB88-vdW is close kin to rev-vdW-DF2, so their agreement shows little, and RPBE has no dispersion, so it binds large fragments too weakly. A star marks what is adsorbed. Each fragment is alone in its cell on a clean face, where a film that grows is crowded and rough. Energies are electronic, with no zero-point energy unless they say so. The slab is Ni56Si64, with its lowest 68 atoms held, in a cell of 1.54 nm² by 27.5 Å, with a dipole correction. Its k-mesh is 2×2 shifted for structures and 3×3 shifted for energies, which are extrapolated from a Gaussian smearing of 0.2 eV. Each energy had a search for lower electronic states. rev-vdW-DF2's also tested for a magnet, and the other methods have spin only where it found one. Wavenumbers are with the slab held still, so by the reduced mass the stretch of a bond to one of its atoms is too low, by up to about half where that atom is much the lighter. Reactants and products are each at their lowest found, and apart, from runs that aren't among those timed here. For a metal complex that any cycle doses, a whole silane, H2, O2, O3 and N2O, that is only among the forms in which it lands from the gas. Free molecules and solids were relaxed in rev-vdW-DF2 too, in cells and meshes of their own, and each method has one cutoff for them and the slab. Atoms count as bonded within 1.22 times the sum of their covalent radii plus 0.1 Å, and hollows of different stacking aren't told apart.", "search": "The learned potential PET-MAD began 32 scans, and refined the lowest, which it also tried at 24 other places. Another learned potential climbed from 32 copies of the lowest tops. DFT tried 1 of the lowest paths, and a lower one may exist. Moves between sites and conformers are taken to be faster than the step. One calculator jumped between all these structures, which is the likely cause of any warning on its trajectory's energy.", "known_errors": ["Against 15 barriers of small molecules on Ru, Rh, Ir and NiAl, derived from measurements (three are those of functionals that match molecular beams, one of them RPBE), the mean absolute error was 0.41 eV (46% of the mean size) in rev-vdW-DF2, 0.50 (55%) in r²SCAN+rVV10, 0.35 (39%) in optB88-vdW and 0.16 (18%) in RPBE. On average rev-vdW-DF2 put the 7 from the gas 0.56 eV (77%) too low, the 5 splittings on the surface 0.29 eV (31%) too low and the 3 recombinations 0.28 eV (22%) too high. In rev-vdW-DF2, 29 differences between them of over 0.2 eV (0.87 on average) were 58% off, and 86% had the right sign. So rev-vdW-DF2 missed our pass mark (0.2 eV and 25%, with differences under 50% off and 85% right in sign). RPBE met it. Trends between faces are barely tested. No measured case had a halogen, a precursor or a large ligand, or was on Mo or a silicide.", "In all 26 whole reactions that were checked against tabulated enthalpies (of metal halides, carbonyls and RuO₄), all four methods put the way from the gaseous precursor to the film too far uphill, by a mean 1.6 to 1.9 eV a molecule (47% to 57% of the mean size). Their spread doesn't show this error, and how it's shared among the steps is unknown.", "A random 162 steps were searched again on PET-MAD alone, about three times as hard and from another seed. In rev-vdW-DF2 its top was over 0.1 eV lower (about 14% of a typical barrier) in 24, and that much higher in 11. Only 10 of the lower ones were converged saddles that lead to the products, and those were at most 0.5 eV lower.", "As a test of the program alone, VASP made r²SCAN+rVV10 single points on the same structures for 1099 steps of smaller fragments without spin. Its barriers differed from our DFT code's by a mean 0.004 eV (0.6% of their mean size), and by at most 0.03."], "outcome": "The top is a saddle that was converged on DFT's forces, with a negative curvature along its mode. DFT relaxations from its two sides gave the structures before and after it. Those could stop at 0.05 eV/Å, so either may be a shelf and no true minimum.", "top_above_the_reactants_eV": {"rev-vdW-DF2": 0.2, "r²SCAN+rVV10": 0.25, "optB88-vdW": 0.21, "RPBE": 0.15, "range": "0.10 eV, 49% of their mean size (0.05 eV without RPBE)"}, "top_above_the_free_molecule_eV": {"rev-vdW-DF2": -4.67, "r²SCAN+rVV10": -5.09, "optB88-vdW": -4.75, "RPBE": -2.2, "range": "2.89 eV, 69% of their mean size (0.42 eV without RPBE)", "signs": "agree"}, "reaction_energy_eV": {"rev-vdW-DF2": -1.25, "r²SCAN+rVV10": -1.33, "optB88-vdW": -1.16, "RPBE": -1.64, "range": "0.48 eV, 36% of their mean size (0.17 eV without RPBE)", "signs": "agree"}, "rates": {"about": "By transition-state theory, at kT/h over the highest in free energy of the top and the two sides, with no tunnelling, diffusion or count of equivalent paths. Where two fragments meet, a constant is per site, and is to be multiplied by both coverages. The adsorbate's atoms vibrate harmonically on a rigid slab, with imaginary modes and those under 50 cm⁻¹ raised to that, which understates the entropy of what is loosely bound.", "°C": [200, 300, 400], "forward": {"rev-vdW-DF2_zero_point_change_to_the_top_eV": -0.03, "rev-vdW-DF2_prefactor_over_the_top_at_300_°C_per_s": "4.2e+12", "log10_rate_constant_per_s": {"rev-vdW-DF2": [10.7, 11.1, 11.3], "r²SCAN+rVV10": [10.3, 10.7, 11.0], "optB88-vdW": [10.6, 11.0, 11.3], "RPBE": [11.2, 11.5, 11.7], "range": [0.9, 0.8, 0.7], "range_without_RPBE": [0.4, 0.4, 0.3]}}, "backward": {"rev-vdW-DF2_zero_point_change_to_the_top_eV": -0.04, "rev-vdW-DF2_prefactor_over_the_top_at_300_°C_per_s": "1.5e+12", "log10_rate_constant_per_s": {"rev-vdW-DF2": [-2.9, -0.2, 1.6], "r²SCAN+rVV10": [-4.2, -1.3, 0.7], "optB88-vdW": [-2.0, 0.5, 2.3], "RPBE": [-6.5, -3.2, -0.9], "range": [4.5, 3.7, 3.2], "range_without_RPBE": [2.2, 1.8, 1.6]}}, "from_the_gas": {"about": "Of an ideal gas that is trapped at every collision, and then either leaves or takes this step, on 15 sites a nm².", "collisions_per_site_and_s_at_10_Pa": [5300.0, 4800.0, 4500.0], "log10_chance_per_collision": {"rev-vdW-DF2": [0.0, 0.0, 0.0], "r²SCAN+rVV10": [0.0, 0.0, 0.0], "optB88-vdW": [0.0, 0.0, 0.0], "RPBE": [0.0, 0.0, 0.0], "range": [0.0, 0.0, 0.0], "range_without_RPBE": [0.0, 0.0, 0.0]}}}, "in_rev-vdW-DF2": {"apart": {"Ni(Me-amd)2*": "Ni to 3 Si; N to 1 Si (×2)", "Ni(Me-amd)*": "Ni to 3 Ni and 3 Si; N to 1 Si", "Me-amd*": "N to 1 Si (×2)"}, "along_the_path": {"before": {"eV_against_the_top_on_the_structures_mesh": -0.03, "parting_Ni1–N6_Å": 2.08, "bonded": "Ni to 3 Si; N to 1 Si (×2)"}, "top": {"eV_against_the_top_on_the_structures_mesh": 0.0, "parting_Ni1–N6_Å": 2.19, "bonded": "Ni to 3 Si; N to 1 Si (×2)"}, "after": {"eV_against_the_top_on_the_structures_mesh": -0.98, "parting_Ni1–N6_Å": 3.81, "bonded": "Ni to 3 Si; N to 1 Ni; N to 1 Si (×2)"}}, "at_the_top": {"bonds_to_the_slab_Å": {"Ni1–Si(s)": [2.17, 2.32, 2.35], "N12–Si(s)": [1.84], "N27–Si(s)": [1.82]}, "own_bonds_Å": {"Ni1–N6": 2.19, "C2–N6": 1.47, "N6–C7": 1.33, "C7–C8": 1.51, "C7–N12": 1.37, "N12–C13": 1.47, "Ni1–N21": 2.0, "C17–N21": 1.47, "N21–C22": 1.31, "C22–C23": 1.51, "C22–N27": 1.39, "N27–C28": 1.48}, "bader_charge_e": -1.5, "bader_charges_e": {"Ni1": -0.06, "C2": 0.31, "N6": -1.1, "C7": 1.0, "C8": 0.01, "N12": -1.4, "C13": 0.31, "C17": 0.31, "N21": -1.12, "C22": 1.0, "C23": 0.01, "N27": -1.39, "C28": 0.3}, "work_function_eV": {"clean": 4.92, "with_it": 3.38}, "largest_move_of_a_slab_atom_Å": 0.31, "wavenumbers_cm-1": "52i 58 64 79 87 102 111 121 136 148 150 175 180 181 211 211 221 238 244 252 271 276 289 309 333 375 395 416 424 500 503 529 556 624 647 807 823 954 966 986 995 1017 1019 1066 1075 1082 1087 1095 1099 1101 1104 1139 1143 1287 1315 1343 1346 1375 1379 1400 1402 1410 1411 1422 1428 1432 1432 1437 1438 1443 1443 1456 1458 1487 1526 2894 2905 2910 2915 2938 2943 2957 2971 2977 2988 2997 2999 3004 3005 3014 3058 3060 3081", "structure_Å": "Ni1 0.00 0.00 0.95; C2 1.06 -2.06 2.86; H3 0.55 -1.70 3.77; H4 1.83 -2.79 3.15; H5 0.32 -2.59 2.24; N6 1.62 -0.96 2.07; C7 2.76 -0.46 2.51; C8 3.23 -0.79 3.91; H9 3.57 -1.83 3.93; H10 2.42 -0.70 4.65; H11 4.06 -0.16 4.23; N12 3.59 0.27 1.71; C13 4.46 1.27 2.36; H14 3.92 1.75 3.20; H15 4.67 2.06 1.62; H16 5.42 0.86 2.70; C17 -1.80 0.66 2.99; H18 -2.76 1.10 2.66; H19 -1.03 1.42 2.85; H20 -1.87 0.43 4.07; N21 -1.46 -0.53 2.21; C22 -2.17 -1.62 2.41; C23 -3.31 -1.59 3.40; H24 -2.96 -1.59 4.44; H25 -3.97 -2.45 3.26; H26 -3.90 -0.68 3.25; N27 -1.91 -2.83 1.79; C28 -2.17 -4.01 2.64; H29 -1.88 -3.81 3.68; H30 -1.54 -4.85 2.28; H31 -3.21 -4.35 2.61; Si(s) -1.71 0.46 -0.55; Si(s) 1.38 1.44 -0.30; Si(s) 1.12 -1.28 -0.40; Si(s) 4.09 -0.27 0.03; Si(s) -1.59 -3.24 0.05"}}, "notes": ["Whatever has over nine atoms other than H is in a wider cell than the rest. Each energy is taken against its own cell's clean slab."], "run_times": ["a search for a fragment's poses with the learned potential PET-MAD (151 atoms): 2,340 s on 16 vCPUs (Intel Xeon).", "a search for a step's saddles with the learned potential PET-MAD (151 atoms): 2,263 s on 16 vCPUs (AMD EPYC).", "rev-vdW-DF2 search for a saddle and its ends in our DFT code, with the learned potential PET-MAD choosing the steps (151 atoms): 1,429 s on 16 vCPUs (Intel Xeon).", "rev-vdW-DF2 relaxation of a slab in our DFT code (120 atoms): 55 s on 16 vCPUs (AMD EPYC).", "rev-vdW-DF2 single point on a slab in our DFT code, with a search for lower electronic states, 2 runs (120 atoms): 36 to 471 s each on 16 vCPUs (AMD EPYC).", "r²SCAN+rVV10 single point on a slab in our DFT code, with a search for lower electronic states, 2 runs (120 to 151 atoms): 214 to 736 s each on 16 vCPUs (AMD EPYC).", "optB88-vdW single point on a slab in our DFT code, with a search for lower electronic states, 2 runs (120 to 151 atoms): 69 to 137 s each on 16 vCPUs (AMD EPYC, Intel Xeon).", "RPBE single point on a slab in our DFT code, with a search for lower electronic states, 2 runs (120 to 151 atoms): 54 to 81 s each on 16 vCPUs (AMD EPYC).", "searches for saddles and their ends with a learned potential, and not DFT (151 atoms): 15 s on one shared H100.", "a run of our DFT code that needed more memory (151 atoms): 1,268 s on 16 vCPUs (AMD EPYC).", "rev-vdW-DF2 single point on a slab in our DFT code, with a search for lower electronic states (151 atoms): 427 s on 32 vCPUs (AMD EPYC).", "rev-vdW-DF2 force constants of an adsorbate by finite differences in our DFT code, 6 runs (151 atoms): 862 to 3,934 s each on 16 vCPUs (AMD EPYC, Intel Xeon)."]}